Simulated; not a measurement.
{"formula": "FeMoO4", "space_group": "C2", "property": "band gap", "method": {"name": "HSE06, without phonons or spin–orbit coupling", "program": "dft", "known_error": "In our tests on 44 magnetic insulators of 3d metals, HSE06 missed the measured gap, mostly an edge of absorption, by 0.7 eV on average, and was usually too wide."}, "notes": ["Whether the gap is direct is judged in the zone of the magnetic cell, which is twice as large as the crystal's primitive cell and folds its bands.", "The remaining notes are on the crystal's structure and ground state.", "r²SCAN+U can choose the wrong magnetic order, or give one to a crystal that really has none."], "caution": "The crystal's structure or ground state is in some doubt; see the notes after the results.", "structure": {"cell": {"a": 12.625, "b": 3.883, "c": 6.724, "beta": 107.64}, "sites": [["Fe", "4c", 0.199, 0, 0.308], ["Mo", "4c", 0.1024, 0.042, 0.7213], ["O", "4c", 0.0482, 0.987, 0.3642], ["O", "4c", 0.1132, 0.497, 0.6931], ["O", "4c", 0.1396, -0.0062, 0.9893], ["O", "4c", 0.2437, 0.9894, 0.6556]], "relaxed_in": "r²SCAN+U (U = 2.5 eV on Fe and 2.7 eV on Mo)", "starting_structure": "a calculated one from the Open Quantum Materials Database"}, "values": {"band_gap_eV": 1.49, "gap_type": "direct", "least_direct_gap_eV": 1.49, "sizes_of_the_largest_moments_within_atomic_spheres_μB": {"Fe": 3.42}}, "ground_state": {"method": "r²SCAN+U", "program": "dft", "energy_above_hull_meV_per_atom": 43, "band_gap_eV": 1.11, "magnetic_order": "antiferromagnetic"}, "notes_on_the_results": {"notes": ["The remaining notes are on the crystal's structure and ground state.", "Another structure of this formula, one built by analogy with a form of MnMoO₄, in space group P2/c, lies 35 meV per atom below the crystal.", "Another structure of this formula, one from the Materials Project in space group P-1, lies 24 meV per atom below the crystal."]}, "run_times": {"this_property": ["HSE06 single point with band energies, 2 runs (24 atoms, 36 k-points, bands at 9 k-points, spin-polarised): 94 s to 4.3 min each on 16 vCPUs.", "PBEsol+U single point, 2 runs (24 atoms, 8 k-points, spin-polarised): 19 to 29 s each on 4 vCPUs (Intel Xeon).", "PBEsol+U search for the lowest filling of the orbitals (24 atoms, 8 k-points, spin-polarised, light settings): 1.9 min on 4 vCPUs (Intel Xeon).", "Together these used 1.8 vCPU-hours."]}}